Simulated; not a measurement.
{"material": "amorphous Hf₇₆La₁₄Al₁₀ oxide", "family": "amorphous high-κ oxides", "design": {"base": "Hf", "second": "Al", "second_percent": 10, "third": "La", "third_percent": 14, "fourth": null, "fourth_percent": 0, "nitrogen": 0}, "nominal_atomic_percent": {"Al": 3.47, "Hf": 26.39, "La": 4.86, "O": 65.28}, "method": "One cell of this glass, which learned potentials quenched from the melt and DFT then relaxed. One cell's values scatter about the glass's. Springs kept the hot anions from pairing. So fast a quench leaves more disorder than a real glass has, and the composition may really crystallise or unmix. VASP then calculated the cells in r²SCAN+rVV10 at one k-point, without spin. A cell counts as relaxed if no force is over 0.15 eV/Å. A learned potential proposes how the ions follow a strain or a field, and directions in which it slides are pinned. That can leave one cell's modulus a fifth too high. The moduli are Voigt's averages, an upper bound. Neighbours are counted within 1.32 times the cation's usual distance to its three nearest anions, and their means are over the cations. The mean bond length averages each kind of bond's median. The formation energy is from the elements' crystals and molecules, whose runs had their own cutoff and k-meshes, with no correction. The electrons' responses are plain r²SCAN's. The spectrum is of independent electrons on a finer mesh, with the empty bands raised by HSE06's shift. Tauc's line is fitted where α is 30,000 to 200,000 per cm, and no gap is given where it ends well below the cells' lowest transitions. The index is at 633 nm, from ε∞ in a finite field, with that spectrum's dispersion.", "check_against_measurements": {"summary": "Against measurements on dense films and bulk glasses of oxides and oxynitrides, this method's mean error, and its root-mean-square error in a change, were: density 1% low and 5% (45 cases); Young's modulus 18% low and 21% (29 cases); index 1% high and 3% (34 cases); dielectric constant κ 3% low and 37% (76 cases); Tauc gap 13% low and 23% (31 cases, and 1 with no value). Over amorphous materials of all sorts, they were 1% high and 2% for 50 bond lengths, and 1% high and 13% for 53 coordination numbers. No formation energy or thermal conductivity was compared.", "properties": {"density": {"bar": "met", "least_change_taken_as_resolved": "12%"}, "Young's modulus": {"bar": "missed, with an error in a change of 21% (23% among films), against a bar of 11% and 64% for predicting no change", "least_change_taken_as_resolved": "26%"}, "refractive index": {"bar": "missed, with an error in a change of 4.1% among films, against a bar of 3.5% and 19% for predicting no change", "least_change_taken_as_resolved": "7%"}, "dielectric constant κ": {"bar": "missed, with an error in a change of 37% (45% among films), against a bar of 15% and 90% for predicting no change", "least_change_taken_as_resolved": "57%"}, "Tauc gap": {"bar": "missed, with an error in a change of 23%, against a bar of 9% and 39% for predicting no change", "least_change_taken_as_resolved": "26%"}, "mean bond length": {"bar": "missed, with an error in a change of 2.7% among films, against a bar of 2% and 22% for predicting no change", "least_change_taken_as_resolved": "4%"}, "mean coordination number": {"bar": "missed, with an error in a change of 13% (15% among films), against a bar of 10% and 69% for predicting no change", "least_change_taken_as_resolved": "17%"}}}, "atoms_in_the_cell": {"Al": 3, "Hf": 26, "La": 5, "O": 64}, "density_g_per_cm3": 8.542, "youngs_modulus_gpa": 133.506, "mean_coordination": 6.382, "mean_bond_length_angstrom": 2.159, "formation_energy_ev_per_atom": -3.704, "static_dielectric_constant": 22.252, "refractive_index": 2.06, "tauc_gap_ev": 5.438, "bulk_modulus_gpa": 128.947, "shear_modulus_gpa": 50.287, "electronic_dielectric_constant": 4.126, "hse06_gap_between_levels_at_gamma_ev": 5.252, "failures": [], "structure_from_the_learned_potential": {"cubic_cell_side_angstrom": 10.821, "positions_angstrom": {"Al": [[4.185, 2.299, 0.614], [9.813, 8.257, 7.538], [10.146, 9.486, 4.547]], "Hf": [[6.04, 1.584, 2.946], [9.903, 10.185, 9.697], [8.069, 9.41, 1.871], [2.383, 3.67, 5.679], [4.319, 4.831, 3.236], [2.285, 0.392, 9.94], [7.488, 0.495, 6.748], [5.078, 3.149, 8.572], [9.367, 1.384, 2.178], [5.807, 7.318, 1.983], [2.33, 0.375, 3.894], [2.892, 6.417, 0.482], [3.032, 6.456, 8.064], [10.396, 4.92, 6.906], [1.839, 9.665, 6.791], [4.416, 0.945, 6.369], [0.857, 6.147, 3.3], [7.254, 3.559, 5.278], [10.142, 1.679, 5.216], [8.592, 6.756, 4.834], [0.56, 9.027, 1.699], [4.311, 10.003, 1.67], [6.507, 5.056, 10.648], [8.574, 4.411, 2.13], [1.515, 3.059, 1.979], [6.629, 5.823, 7.488]], "La": [[10.148, 6.396, 10.329], [4.989, 8.202, 5.29], [5.528, 8.803, 9.251], [1.706, 3.602, 9.216], [8.846, 2.565, 9.685]], "O": [[0.948, 9.83, 10.677], [3.977, 4.821, 8.839], [9.004, 0.368, 0.436], [4.824, 5.636, 1.033], [3.034, 1.893, 4.976], [1.481, 4.091, 3.753], [9.038, 2.644, 3.875], [5.493, 3.295, 10.65], [2.981, 0.008, 7.918], [1.608, 6.129, 9.584], [6.647, 6.628, 9.396], [8.382, 5.066, 6.469], [10.529, 5.848, 5.023], [0.406, 2.993, 6.233], [8.552, 4.617, 0.016], [3.918, 10.134, 10.484], [1.098, 7.205, 1.191], [5.873, 4.182, 6.56], [2.781, 6.07, 2.667], [3.552, 2.687, 7.18], [2.495, 7.863, 6.665], [7.982, 5.039, 3.973], [0.437, 1.231, 9.385], [10.257, 5.472, 2.13], [3.557, 2.1, 9.727], [1.708, 4.997, 7.143], [5.651, 9.103, 3.008], [10.25, 6.627, 7.908], [10.385, 2.849, 1.228], [3.682, 4.966, 5.086], [9.973, 10.201, 2.833], [7.283, 5.925, 1.55], [0.367, 8.15, 3.634], [10.279, 4.109, 8.773], [5.312, 1.001, 1.136], [3.344, 10.162, 5.409], [7.132, 7.257, 6.077], [8.552, 0.436, 8.454], [7.726, 2.596, 1.666], [6.608, 8.829, 0.621], [0.235, 9.466, 7.969], [8.833, 8.628, 8.932], [2.33, 9.874, 2.365], [6.951, 4.117, 8.808], [7.597, 0.318, 2.829], [9.593, 8.633, 0.675], [5.966, 3.506, 3.601], [9.637, 8.337, 5.805], [5.88, 1.444, 7.816], [2.354, 1.458, 0.954], [4.008, 8.005, 1.33], [5.458, 6.46, 3.718], [8.18, 8.014, 3.292], [0.601, 1.526, 3.386], [9.002, 10.795, 5.382], [5.855, 10.011, 6.688], [0.731, 10.535, 5.23], [8.497, 2.323, 6.413], [3.695, 7.489, 9.657], [6.187, 1.504, 5.211], [4.932, 6.975, 7.338], [3.732, 3.174, 2.145], [4.284, 0.525, 3.291], [1.933, 4.431, 0.598]]}}, "structure_relaxed_by_dft": {"cubic_cell_side_angstrom": 10.778, "positions_angstrom": {"Al": [[4.14, 2.263, 0.588], [9.846, 8.193, 7.564], [9.911, 9.358, 4.446]], "Hf": [[5.933, 1.672, 2.932], [9.804, 10.088, 9.734], [7.934, 9.45, 1.944], [2.403, 3.642, 5.653], [4.298, 4.827, 3.246], [2.242, 0.363, 9.84], [7.435, 0.46, 6.701], [5.046, 3.103, 8.516], [9.283, 1.419, 2.176], [5.772, 7.265, 1.862], [2.299, 0.354, 3.86], [2.868, 6.397, 0.47], [2.998, 6.425, 8.012], [10.375, 4.863, 6.87], [1.757, 9.587, 6.697], [4.379, 0.908, 6.306], [0.894, 6.167, 3.301], [7.282, 3.535, 5.264], [10.12, 1.595, 5.207], [8.593, 6.729, 4.885], [0.531, 9.008, 1.711], [4.329, 9.97, 1.634], [6.497, 4.985, 10.599], [8.582, 4.426, 2.115], [1.502, 3.037, 1.981], [6.564, 5.786, 7.462]], "La": [[10.065, 6.401, 10.298], [4.933, 8.127, 5.245], [5.488, 8.796, 9.17], [1.687, 3.579, 9.191], [8.792, 2.505, 9.573]], "O": [[0.909, 9.814, 10.659], [3.991, 4.808, 8.743], [8.888, 0.405, 0.443], [4.807, 5.583, 1.009], [3.07, 1.884, 4.893], [1.569, 4.102, 3.72], [8.983, 2.623, 3.916], [5.446, 3.251, 10.582], [2.91, 10.745, 7.847], [1.598, 6.084, 9.555], [6.576, 6.571, 9.368], [8.35, 5.05, 6.457], [10.518, 5.813, 5.009], [0.423, 2.966, 6.16], [8.533, 4.584, 0.002], [3.874, 10.097, 10.423], [1.093, 7.193, 1.179], [5.857, 4.138, 6.532], [2.804, 6.11, 2.663], [3.523, 2.641, 7.13], [2.436, 7.786, 6.579], [7.981, 5.059, 3.954], [0.397, 1.261, 9.371], [10.259, 5.482, 2.131], [3.516, 2.064, 9.651], [1.709, 4.945, 7.123], [5.851, 9.052, 2.9], [10.284, 6.562, 7.881], [10.323, 2.9, 1.268], [3.673, 5.014, 5.108], [9.922, 10.253, 2.793], [7.317, 5.971, 1.514], [0.408, 8.156, 3.635], [10.232, 4.051, 8.722], [5.295, 0.987, 1.104], [3.288, 10.086, 5.359], [7.09, 7.232, 6.078], [8.454, 0.303, 8.432], [7.639, 2.661, 1.692], [6.577, 8.813, 0.549], [0.255, 9.449, 8.017], [8.861, 8.455, 8.978], [2.326, 9.85, 2.318], [6.927, 4.068, 8.768], [7.51, 0.408, 2.835], [9.506, 8.639, 0.726], [5.944, 3.569, 3.659], [9.687, 8.278, 5.858], [5.836, 1.395, 7.777], [2.36, 1.47, 0.939], [3.976, 7.988, 1.327], [5.464, 6.463, 3.643], [8.45, 8.25, 3.531], [0.611, 1.563, 3.376], [8.891, 10.698, 5.341], [5.788, 9.947, 6.615], [0.662, 10.518, 5.189], [8.492, 2.272, 6.455], [3.658, 7.473, 9.605], [6.165, 1.518, 5.182], [4.89, 6.977, 7.296], [3.824, 3.1, 2.182], [4.306, 0.436, 3.297], [2.014, 4.398, 0.619]]}}, "run_times": ["melt and quench on the learned potential PET-MAD-S 1.6 (with VASP's single points, to correct its pressure), 6 runs (98 atoms): 3,869 to 9,129 s each on 4 vCPUs (AMD EPYC, Intel Xeon).", "r²SCAN+rVV10 relaxation in VASP, 6 runs (98 atoms): 571 to 8,582 s each on 16 vCPUs (AMD EPYC).", "r²SCAN response to a field in VASP, 4 runs (98 atoms): 1,157 to 2,468 s each on 16 vCPUs (AMD EPYC, Intel Xeon).", "r²SCAN+rVV10 force constants in VASP, 4 runs (98 atoms): 894 to 2,501 s each on 16 vCPUs (AMD EPYC).", "r²SCAN+rVV10 elastic constants in VASP, 6 runs (98 atoms): 1,133 to 1,639 s each on 16 vCPUs (AMD EPYC).", "HSE06 levels in VASP, 4 runs (98 atoms): 209 to 453 s each on 16 vCPUs (AMD EPYC, Intel Xeon).", "r²SCAN optical spectrum in VASP, 4 runs (98 atoms): 553 to 1,128 s each on 16 vCPUs (AMD EPYC, Intel Xeon)."]}